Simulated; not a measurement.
{"formula": "Y2Pd4InSi3", "space_group": "P-4m2", "property": "optical response and colour of a metal", "method": {"name": "r²SCAN", "program": "dft", "known_error": "In our tests on 21 metals, its reflectance near 633 nm missed the measured one by 4 percentage points in the median, but by 19 to 28 in copper, TiN and AuAl₂, and in an earlier test by 38 in VN."}, "notes": ["The spectrum is that of independent particles, without local fields or spin–orbit coupling. The free electrons' damping isn't calculated, but taken as 0.1 eV. The transitions between bands are smeared by 0.1 eV, and their lifetimes, which would smooth peaks and dips, are left out.", "A reflectance is a flat surface's at normal incidence, and the colour is that of its mirror reflection in daylight. They and ε are means over polarisations. The film is free-standing and has that mean ε, and the sunlight is AM1.5G. The sphere is far smaller than the wavelength, and a value for a range is a mean over photon energy.", "The lowest plasmon is taken as the first energy at which ε₁ rises through zero with an ε₂ under 2, or under 5 if that zero is sharp. The strongest peak of energy loss can lie far higher. Over 8 eV ε₁ often grazes zero, so the plasmon can be many eV wide, and another zero could have counted. Its energy hasn't been tested against measurement."], "values": {"unscreened_plasma_energy_of_free_electrons_eV": 5.11, "least_unscreened_plasma_energy_over_polarisations_eV": 4.77, "polarisation_of_plasmon_and_onset": "none, as they are those of the mean ε", "lowest_plasmon_eV": 14.79, "interband_onset_eV": null, "reflectance_percent": {"450 nm": 43, "550 nm": 48, "633 nm": 58, "650 nm": 57}, "permittivity_at_633_nm": {"ε1": -5.0, "ε2": 12}, "interband_ε2": {"0.5 eV": 67, "0.75 eV": 33, "1 eV": 24, "1.25 eV": 17, "1.5 eV": 13, "2 eV": 11, "3 eV": 7.3, "5 eV": 7.4}, "plasmonic_quality_−ε1/ε2_at_633_nm": 0.41, "colour_CIELAB": {"L*": 76, "a*": 6, "b*": 7, "C*": 9}, "sunlight_absorbed_by_an_opaque_piece_percent": 39, "daylight_through_a_10_nm_film_percent": 39, "width_of_hyperbolic_range_eV": 0.0, "absorption_of_a_small_sphere_in_water_um2_per_um3": {"400 to 700 nm": 26, "700 to 1350 nm": 6.8}, "mean_interband_ε2_from_800_to_2500_nm": 27}, "structure": {"cell": {"a": 4.147, "c": 10.528}, "sites": [["Y", "2g", 0, 0.5, 0.2393], ["Pd", "1a", 0, 0, 0], ["Pd", "1b", 0.5, 0.5, 0], ["Pd", "2g", 0, 0.5, 0.6519], ["In", "1c", 0.5, 0.5, 0.5], ["Si", "1d", 0, 0, 0.5], ["Si", "2g", 0, 0.5, 0.8746]], "relaxed_in": "r²SCAN", "starting_structure": "a guess, made by putting other elements into a known structure and scaling its cell"}, "ground_state": {"method": "r²SCAN", "program": "dft", "energy_above_hull_meV_per_atom": 67, "magnetic_order": "none"}, "notes_on_the_results": {"notes": ["The free electrons' plasma energy is 5.11 eV (5.3 across c and 4.8 along c). The mean ε₁ first rises through zero at 2.89 eV, but with an ε₂ of 7.4 that is too damped to count as a plasmon. The lowest zero that is sharp, or has little loss, is the plasmon at 14.79 eV.", "Up to 8 eV, the mean ε₂ of the transitions between bands has a local peak of 9.4 at 3.9 eV. It is already over 1 at 0.3 eV, the lowest energy that is looked at, so no onset is given. A clear window, in which it stays under 1 just above the plasmon, is looked for only where the plasmon lies under 5 eV.", "At 633 nm, by axis, ε is −3.0 + 14i across c and −9.1 + 8.7i along c. Depending on the polarisation, it reflects 53% across c and 67% along c, a contrast of 15 points by the unrounded values.", "Between 0.5 and 5 eV, a small sphere of it in water absorbs with its most prominent peak at 2.25 eV, where its cross-section for each volume is 28 μm² per μm³ and ε is −2.8 + 5.1i for the polarisation that absorbs most. By 5 eV that cross-section has risen further, to 57. The sphere's plasmon needs ε₁ near −3.5 and a small ε₂.", "From 4.15 eV to 6.39 eV, ε₁ is negative for one polarisation and positive for another, and that is the widest of several such stretches. But to count as hyperbolic it has to be larger in size than ε₂ in both, and no such range is 0.05 eV wide. Within that stretch it comes nearest at 5.68 eV, where ε is 1.1 + 6.3i across c and −2.3 + 5.4i along c."]}, "run_times": {"this_property": ["r²SCAN single point with independent-particle optics (10 atoms, 324 k-points, 162-point k-mesh for the optics, 147 bands, k·p interpolation between the k-points): 2.0 min on 4 vCPUs (AMD EPYC)."]}}